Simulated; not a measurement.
{"material": "amorphous SiO₂/largely crystalline HfO₂ with an oxide layer of 75% Lu and 25% V", "family": "dipole layers between amorphous silica and largely crystalline hafnia", "design": {"dopant": "Lu", "codopant": "V", "share": 25}, "added_cations_1e14_per_cm2": {"Lu": 5.44, "V": 1.81}, "method": "Learned potentials made this structure. NEP89 quenched the two films, and PET-MAD relaxed them, and then, with every mass set to 25 u, melted the middle of the stack at 5000 K, held it at 3200 K for 4.5 ps, cooled it to 1400 K in 9 ps and then to 100 K, and relaxed it. r²SCAN at 500 eV (PAW, Γ point, dipole correction) then relaxed it for up to 12 steps, towards 0.12 eV/Å. Atoms tagged 0 stayed where the potentials put them, and those tagged 2 moved as one body. The undoped stacks' and crystalline oxides' values were calculated beforehand in the DFT code, with the same PAW files. A threshold shift is the vacuum step of a blank, which is the same stack with a layer of HfO₂, less this stack's.", "check_against_measurements": "This method missed its check: for six elements, differences between mean shifts were 0.32 V off, where 0.25 was allowed and predicting no change gives 0.44. That supports a large change's direction, and not its size. The other quantities are unchecked. No measured shift was compared for Lu. No measured shift was compared for V.", "limits": "There is no silicon channel, gate metal or fixed charge, and the layer was put at the interface by hand. The potentials have no explicit long-range electrostatics. PET-MAD's energies favour large dipoles more than r²SCAN's do, so it probably exaggerates differences between layers. The slab's free faces can set its gap. The melt's height is fixed by an assumed volume for each oxide, which the added thickness mostly repeats.", "note": "This is one small glass. Its step scatters from glass to glass by 0.6 to 1.2 V, depending on the layer, so only the mean of many is a prediction. A state's shares are as the DFT code divides it among the atoms, and another division would give other shares.", "zero_of_the_shifts": "The blank only adds HfO₂ to HfO₂, which should shift nothing, yet its vacuum step lies 0.26 ± 0.05 V from that of the stack with no layer, for an unknown cause. So the zero of these shifts is unsure by about that much, and those from the blank were mostly more negative than the measured ones. This layer's mean shift is negative from the blank and positive from the stack with no layer, so the calculation doesn't show which way it moves a threshold.", "threshold_shift_of_all_cells_V": {"mean": -0.107, "standard_error": 0.081, "cells": 127, "mean_from_the_stack_with_no_layer": 0.166}, "r2SCAN": {"vacuum_step_hafnia_less_silica_eV": -0.323, "slab_gap_eV": 1.46, "highest_filled_state_shares": {"O": 0.94, "Si": 0.0, "Hf": 0.04, "Lu": 0.02, "V": 0.0}, "lowest_empty_state_shares": {"O": 0.29, "Si": 0.01, "Hf": 0.0, "Lu": 0.01, "V": 0.69}, "threshold_shift_V": -1.248, "largest_force_left_eV_per_angstrom": 0.084, "dopants": {"Lu": {"effective_coordination_number": 5.24, "oxygen_bond_angstrom": 2.18, "share_of_its_oxygens_on_Si": 0.48, "share_of_its_oxygens_on_Hf": 0.44}, "V": {"effective_coordination_number": 3.48, "oxygen_bond_angstrom": 1.697, "share_of_its_oxygens_on_Si": 0.29, "share_of_its_oxygens_on_Hf": 0.14}}, "Si_O_Si_bridges": 40, "oxygens_on_one_Si": 16, "O_O_bonds": 0}, "structure_from_the_learned_potentials": {"cell_angstrom": [10.5, 10.5, 29.0], "elements": "O Si Si O O Si Si O O Si O O O O O O Si Si O O O O O Si O O O O O Si O O Si Si Si O O O O O Si O Si O O Si O Si O O O O O O Si Si Si O Si O Si O O O O O Si Si Si O O O O O O O Hf O O Hf Hf O Hf O Hf O O Hf O O O Hf O O Hf O Hf O O Hf O O O O Hf O O O Hf Hf O O O Hf O Hf O Hf O O O Hf O Hf O Hf O O O Hf O O Hf O O Hf O Hf O O O Hf O O O O O O Lu Lu O O O O O O Lu O Lu O Lu O Lu O V V", "tags": "0111011010010010000011001111000001011000110100110100011000110100110110001221211212112121121222211112112222122112222121112112211212111221221121221111111111111111111111", "positions_angstrom": [[3.617, 1.126, 7.244], [10.306, 2.485, 11.11], [5.584, 8.66, 14.223], [7.861, 0.959, 10.038], [2.63, 7.328, 5.418], [6.58, 6.455, 12.344], [2.786, 1.899, 11.3], [6.095, 4.151, 5.655], [8.261, 6.409, 15.887], [1.507, 3.139, 6.04], [9.418, 0.23, 5.872], [1.941, 8.005, 9.954], [2.141, 4.634, 5.802], [0.182, 6.115, 5.864], [6.087, 2.896, 10.041], [10.441, 2.784, 5.708], [6.279, 2.517, 5.845], [1.749, 6.162, 6.194], [7.219, 9.412, 6.723], [8.988, 1.961, 7.794], [3.059, 0.431, 11.907], [9.647, 3.768, 10.486], [2.459, 2.173, 5.144], [8.832, 9.543, 6.824], [5.783, 5.365, 13.187], [4.413, 8.735, 10.827], [9.612, 2.064, 12.509], [1.387, 2.669, 15.943], [9.32, 8.074, 6.428], [2.61, 7.685, 8.513], [4.846, 8.746, 6.185], [6.202, 2.205, 7.444], [6.778, 5.261, 6.645], [6.688, 1.65, 10.878], [9.443, 6.507, 6.8], [10.372, 1.258, 10.026], [8.126, 6.038, 12.217], [1.699, 2.822, 7.635], [9.465, 6.393, 8.431], [7.808, 2.2, 5.393], [8.352, 2.339, 13.474], [5.976, 6.646, 10.798], [3.26, 8.761, 5.961], [2.014, 7.104, 15.028], [5.09, 1.649, 5.128], [9.194, 1.832, 6.17], [3.663, 3.052, 12.072], [4.431, 10.045, 11.783], [9.324, 9.931, 8.323], [0.141, 6.653, 11.39], [3.969, 6.852, 8.827], [2.619, 8.9, 7.439], [6.53, 4.688, 8.145], [1.385, 2.685, 11.571], [1.073, 4.028, 16.735], [3.077, 2.262, 8.271], [6.088, 8.315, 7.091], [6.265, 6.781, 6.6], [1.595, 7.262, 11.364], [2.947, 1.657, 9.735], [3.602, 1.123, 5.614], [0.369, 4.028, 18.258], [8.343, 5.433, 6.3], [1.749, 6.509, 7.801], [7.029, 2.345, 12.354], [6.5, 7.864, 13.158], [5.746, 3.326, 8.522], [9.147, 0.896, 9.019], [5.083, 7.601, 9.833], [5.972, 8.356, 8.723], [3.092, 10.142, 5.111], [4.138, 3.494, 8.372], [8.671, 7.784, 18.313], [0.283, 7.894, 21.866], [0.332, 9.645, 23.82], [7.01, 3.174, 20.116], [1.697, 9.643, 22.346], [4.749, 9.718, 13.324], [0.77, 7.555, 18.426], [6.946, 2.636, 22.364], [10.036, 8.034, 19.874], [5.535, 0.891, 21.876], [7.783, 8.277, 16.664], [1.904, 6.087, 20.25], [9.538, 4.387, 23.456], [10.073, 7.739, 14.216], [8.39, 9.641, 23.886], [8.88, 4.027, 19.906], [4.036, 3.651, 19.429], [8.057, 4.386, 22.077], [8.113, 4.698, 18.218], [6.946, 6.137, 22.364], [3.133, 9.641, 23.88], [8.392, 6.14, 23.886], [1.697, 2.642, 22.343], [6.918, 9.655, 20.161], [4.601, 9.312, 17.202], [3.192, 7.791, 17.371], [2.461, 4.732, 17.293], [6.949, 9.638, 22.36], [3.353, 4.649, 14.127], [1.289, 0.538, 17.951], [5.576, 2.636, 23.836], [5.531, 4.386, 21.878], [1.696, 6.143, 22.346], [2.812, 7.893, 22.062], [6.832, 6.178, 20.255], [8.061, 7.888, 22.072], [9.536, 7.889, 23.456], [5.66, 4.702, 19.336], [4.38, 6.49, 19.489], [5.532, 7.882, 21.877], [8.391, 2.636, 23.889], [9.538, 0.89, 23.455], [5.577, 6.135, 23.836], [2.669, 7.781, 19.3], [0.281, 4.392, 21.864], [1.84, 0.745, 16.157], [0.849, 4.665, 13.261], [5.874, 2.666, 15.271], [0.333, 2.642, 23.821], [0.495, 0.819, 19.731], [9.622, 5.972, 19.939], [4.279, 4.39, 23.458], [5.576, 9.639, 23.827], [2.23, 4.278, 19.438], [1.456, 9.394, 20.219], [2.815, 0.891, 22.06], [1.546, 2.568, 20.232], [4.28, 7.889, 23.458], [9.435, 9.99, 19.621], [1.815, 8.331, 12.566], [7.808, 0.602, 18.869], [2.81, 4.395, 22.062], [0.332, 6.14, 23.822], [6.83, 1.02, 16.009], [0.286, 0.896, 21.864], [4.281, 0.889, 23.456], [8.294, 3.781, 14.23], [5.939, 0.288, 17.758], [8.063, 0.889, 22.069], [5.877, 7.934, 19.766], [3.134, 2.642, 23.872], [3.134, 6.144, 23.877], [4.242, 9.136, 19.233], [4.716, 7.806, 15.253], [8.337, 10.193, 17.111], [1.113, 9.853, 14.965], [3.786, 6.101, 16.207], [9.177, 5.745, 10.316], [3.702, 0.246, 16.138], [8.146, 1.125, 14.462], [9.331, 2.025, 19.521], [7.652, 2.232, 17.3], [6.51, 9.474, 15.312], [0.099, 5.009, 15.904], [5.292, 3.44, 13.449], [5.485, 5.001, 17.274], [9.765, 6.023, 17.691], [2.618, 5.937, 11.727], [9.472, 5.673, 14.088], [6.13, 7.967, 17.679], [7.219, 4.16, 16.37], [5.545, 0.565, 11.187], [2.39, 4.518, 12.745], [1.162, 8.267, 14.243]]}, "structure_after_r2SCAN": {"cell_angstrom": [10.5, 10.5, 29.0], "elements": "O Si Si O O Si Si O O Si O O O O O O Si Si O O O O O Si O O O O O Si O O Si Si Si O O O O O Si O Si O O Si O Si O O O O O O Si Si Si O Si O Si O O O O O Si Si Si O O O O O O O Hf O O Hf Hf O Hf O Hf O O Hf O O O Hf O O Hf O Hf O O Hf O O O O Hf O O O Hf Hf O O O Hf O Hf O Hf O O O Hf O Hf O Hf O O O Hf O O Hf O O Hf O Hf O O O Hf O O O O O O Lu Lu O O O O O O Lu O Lu O Lu O Lu O V V", "tags": "0111011010010010000011001111000001011000110100110100011000110100110110001221211212112121121222211112112222122112222121112112211212111221221121221111111111111111111111", "positions_angstrom": [[3.617, 1.126, 7.244], [10.255, 2.366, 11.164], [5.471, 8.523, 14.097], [7.806, 0.898, 9.979], [2.63, 7.328, 5.418], [6.54, 6.366, 12.278], [2.728, 1.785, 11.263], [6.095, 4.151, 5.655], [8.192, 6.186, 15.74], [1.507, 3.139, 6.04], [9.418, 0.23, 5.872], [1.929, 7.982, 9.943], [2.141, 4.634, 5.802], [0.182, 6.115, 5.864], [6.097, 2.886, 10.027], [10.441, 2.784, 5.708], [6.279, 2.517, 5.845], [1.749, 6.162, 6.194], [7.219, 9.412, 6.723], [8.988, 1.961, 7.794], [2.972, 0.305, 11.84], [9.59, 3.661, 10.568], [2.459, 2.173, 5.144], [8.832, 9.543, 6.824], [5.729, 5.281, 13.106], [4.399, 8.641, 10.819], [9.55, 1.854, 12.518], [1.345, 2.442, 15.736], [9.32, 8.074, 6.428], [2.61, 7.685, 8.513], [4.846, 8.746, 6.185], [6.202, 2.205, 7.444], [6.778, 5.261, 6.645], [6.619, 1.569, 10.808], [9.443, 6.507, 6.8], [10.343, 1.197, 10.027], [8.08, 5.926, 12.174], [1.699, 2.822, 7.635], [9.465, 6.393, 8.431], [7.808, 2.2, 5.393], [8.246, 2.122, 13.434], [5.992, 6.552, 10.712], [3.26, 8.761, 5.961], [1.836, 6.836, 14.975], [5.09, 1.649, 5.128], [9.194, 1.832, 6.17], [3.647, 2.932, 11.954], [4.382, 9.983, 11.715], [9.324, 9.931, 8.323], [0.111, 6.548, 11.261], [3.969, 6.852, 8.827], [2.619, 8.9, 7.439], [6.53, 4.688, 8.145], [1.338, 2.568, 11.616], [1.013, 3.784, 16.555], [3.077, 2.262, 8.271], [6.088, 8.315, 7.091], [6.265, 6.781, 6.6], [1.574, 7.128, 11.29], [2.871, 1.602, 9.692], [3.602, 1.123, 5.614], [0.324, 3.742, 18.075], [8.343, 5.433, 6.3], [1.749, 6.509, 7.801], [6.956, 2.179, 12.298], [6.451, 7.798, 13.03], [5.746, 3.326, 8.522], [9.124, 0.882, 9.014], [5.094, 7.558, 9.814], [5.972, 8.356, 8.723], [3.092, 10.142, 5.111], [4.138, 3.494, 8.372], [8.526, 7.503, 18.18], [0.22, 7.563, 21.648], [0.269, 9.315, 23.603], [6.952, 2.807, 19.911], [1.635, 9.313, 22.128], [4.766, 9.711, 13.243], [0.664, 7.265, 18.256], [6.884, 2.306, 22.147], [9.932, 7.77, 19.701], [5.472, 0.561, 21.658], [7.694, 8.066, 16.525], [1.853, 5.761, 20.038], [9.475, 4.057, 23.239], [9.957, 7.593, 14.071], [8.327, 9.31, 23.668], [8.819, 3.739, 19.74], [3.977, 3.311, 19.169], [7.995, 4.056, 21.86], [8.041, 4.409, 18.056], [6.883, 5.807, 22.146], [3.07, 9.311, 23.663], [8.329, 5.81, 23.668], [1.634, 2.312, 22.126], [6.865, 9.31, 19.971], [4.505, 9.114, 17.137], [3.111, 7.58, 17.209], [2.4, 4.493, 17.092], [6.887, 9.308, 22.142], [3.293, 4.492, 14.01], [1.325, 0.277, 17.773], [5.513, 2.306, 23.619], [5.468, 4.056, 21.66], [1.633, 5.813, 22.128], [2.75, 7.563, 21.844], [6.77, 5.838, 20.047], [7.998, 7.558, 21.855], [9.474, 7.559, 23.238], [5.59, 4.373, 19.122], [4.323, 6.16, 19.266], [5.469, 7.552, 21.66], [8.328, 2.306, 23.672], [9.476, 0.56, 23.237], [5.514, 5.805, 23.619], [2.582, 7.474, 19.132], [0.218, 4.062, 21.647], [1.869, 0.546, 15.996], [0.796, 4.596, 13.144], [5.74, 2.491, 15.138], [0.271, 2.312, 23.604], [0.435, 0.528, 19.526], [9.558, 5.68, 19.764], [4.217, 4.06, 23.241], [5.513, 9.309, 23.609], [2.178, 3.956, 19.237], [1.373, 9.086, 20.01], [2.752, 0.561, 21.842], [1.499, 2.25, 20.022], [4.217, 7.559, 23.241], [9.359, 9.727, 19.426], [1.814, 8.122, 12.544], [7.706, 0.372, 18.762], [2.748, 4.065, 21.844], [0.27, 5.81, 23.605], [6.604, 0.82, 15.917], [0.223, 0.566, 21.646], [4.218, 0.559, 23.239], [8.202, 3.59, 14.131], [5.83, 0.07, 17.712], [8.0, 0.559, 21.852], [5.828, 7.596, 19.564], [3.071, 2.312, 23.655], [3.071, 5.813, 23.66], [4.166, 8.822, 19.137], [4.531, 7.588, 14.96], [8.194, 9.968, 16.99], [1.1, 9.629, 14.88], [3.723, 5.898, 16.048], [9.104, 5.636, 10.278], [3.742, 0.076, 15.971], [7.972, 0.904, 14.396], [9.301, 1.758, 19.318], [7.511, 2.0, 17.15], [6.351, 9.253, 15.264], [0.0, 4.746, 15.75], [5.228, 3.348, 13.35], [5.419, 4.762, 17.076], [9.671, 5.762, 17.542], [2.584, 5.781, 11.579], [9.388, 5.507, 14.003], [5.996, 7.727, 17.463], [7.158, 3.936, 16.205], [5.423, 0.52, 11.015], [2.32, 4.388, 12.625], [1.07, 8.047, 14.172]]}, "run_times": ["melt and quench of 2 cells with the learned potential PET-MAD, 64 runs (166 atoms): 2,154 to 5,784 s each on 4 vCPUs (AMD EPYC, Intel Xeon).", "r²SCAN relaxation, 128 runs (166 atoms): 105 to 1,331 s each on 16 vCPUs (AMD EPYC, Intel Xeon).", "HSE06 single point, 4 runs (166 atoms): 448 to 877 s each on 16 vCPUs (AMD EPYC, Intel Xeon)."]}